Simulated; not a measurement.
{"formula": "Cs2ReI5Br", "space_group": "I4mm", "property": "magnetic ground state among collinear orders", "method": {"name": "r²SCAN+rVV10", "program": "dft", "known_error": "On insulators without a U in our tests, it told rightly whether a magnet has a net moment or is an antiferromagnet in 124 of 135, missed measured ordered moments by 0.4 μB on average, and gave an order to 9 of 22 that really have none. Its competing phases and elements may have used any of our builds. Put on one zero, their energies agreed within 0.13 meV per atom in nine of ten, but about one magnetic run in fifty ended in another state."}, "notes": ["The moments are spins alone, and a site's is that within a sphere whose radius is about 0.4 of its atom's shortest bond. That holds only a third to three quarters of a 4d or 5d ion's spin.", "The values with spin–orbit coupling rest on a further run, with no atom moved and the spins started along c. All the others leave it out.", "Without a U, the gap in r²SCAN+rVV10 of a compound with moments on an open d shell can be several times too narrow.", "With spin–orbit coupling a gap in r²SCAN+rVV10 is usually too narrow, so it needn't be nearer the real one than the gap without.", "The magnetic orders were compared without spin–orbit coupling, which is strong on Re, and can change which is lowest."], "caution": "Some of these results are doubtful; see the notes after them.", "values": {"magnetic_order": "antiferromagnetic", "kind_of_order_is_decided_in_this_method": true, "net_moment_μB_per_formula_unit": 0.0, "site_moments_μB": {"Re": [1.97, -1.97], "Br": [0.05, -0.05]}, "with_spin_orbit": {"sizes_of_spin_moments_μB": {"Re": 1.91}}, "without_it_on_the_same_k_points": {"sizes_of_spin_moments_μB": {"Re": 1.97}}, "list_of_orders": [{"order": "the ground state's order (spins opposed in half of the Re–Re pairs at 7.99 Å)", "energy_meV_per_magnetic_atom": -15.5}, {"order": "spins opposed in all of the Re–Re pairs at 7.99 Å", "energy_meV_per_magnetic_atom": -13.0}, {"order": "parallel spins", "energy_meV_per_magnetic_atom": 0}, {"order": "no moments", "energy_meV_per_magnetic_atom": 1226}]}, "structure": {"cell": {"a": 7.998, "c": 11.273}, "sites": [["Cs", "4b", 0, 0.5, 0], ["Re", "2a", 0, 0, 0.2489], ["I", "2a", 0, 0, 0.4905], ["I", "8c", 0.242, 0.242, 0.2498], ["Br", "2a", 0, 0, 0.024]], "relaxed_in": "r²SCAN+rVV10", "starting_structure": "a calculated one from the Alexandria database"}, "ground_state": {"method": "r²SCAN+rVV10", "program": "dft", "energy_above_hull_meV_per_atom": 6}, "notes_on_the_results": {"notes": ["By their coarse meshes of k-points, the list's energies can be several meV off.", "Spins are opposed in 2/3 of the Re–Re pairs at 7.99 Å and in none at 11.27 Å. The spins form alternating (110) layers, 5.7 Å apart. With its spins parallel, the net moment is 3.00 μB per formula unit, which counts the spin outside the spheres too.", "This is the lowest state found from four collinear starts. The list's distances and energies, per Re, are from rougher runs with fewer k-points, on the structure relaxed from parallel spins. With the two compared states relaxed and with the full k-points, this state lies 15.7 meV per Re below parallel spins. In the list, the state at +1226 is a metal."]}}